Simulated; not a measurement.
{"title": "H* + H* → H₂(g), at two top atoms that face each other across a trough (Ge–H and Sn–H) on H-covered Ge(110)", "sort": "recombinative desorption", "process": "epitaxy on Ge from the vapour, or its doping, pretreatment or contamination", "equation": "H* + H* → H₂(g)", "surface": "H-covered Ge(110): unreconstructed. Each dangling bond bears H. The site is two top atoms that face each other across a trough (Ge and Sn), which each bear H. In the equation, * marks a group on the surface.", "series": [{"series": "recombinative desorption, as the site's atoms change (reaction: H* + H* → H₂(g); crystal: Ge; face: (110); cover of the other sites: H; site: two top atoms that face each other across a trough)", "what_changes": "the site's atoms", "here": "at two top atoms that face each other across a trough (Ge–H and Sn–H)"}, {"series": "recombinative desorption, as the site changes (reaction: H* + H* → H₂(g); crystal: Ge; face: (110); cover of the other sites: H; site's atoms: Ge and Sn)", "what_changes": "the site", "here": "at two top atoms that face each other across a trough (Ge–H and Sn–H)"}, {"series": "recombinative desorption, as the reaction changes (crystal: Ge; face: (110); cover of the other sites: H; site: two top atoms that face each other across a trough; site's atoms: Ge and Sn)", "what_changes": "the reaction", "here": "H* + H* → H₂(g), at two top atoms that face each other across a trough (Ge–H and Sn–H)"}], "method": {"slab": "The slab has 5 atomic layers, and was built at the bulk's r²SCAN+rVV10 lattice constants. Its lowest layer is held, as is the underside's ending of H. The top's reconstruction and cover were chosen, and weren't tested against others. For this record DFT relaxed all but the 24 held atoms of the slab's 84 (SnGe₅₉H₂₄), in a periodic cell of 12.00 by 11.31 Å at 90° (1.36 nm²) that is 25 Å high.", "dft": "Plane-wave PAW DFT in our DFT code, with a cutoff of 510 eV (around which the plane waves fade out), a 2×2 mesh of k-points shifted from Γ by 0.5 and 0.5 of a step, Gaussian smearing of 0.02 eV and a dipole correction. Each gas is one molecule in a box, at the same cutoff. Structures were converged on r²SCAN+rVV10's own forces, to 0.03 eV/Å unless a doubt says otherwise, by our optimiser, in which a learned potential only chooses the next point. Each energy is then a single point with a search for lower electronic states, magnetic ones included. The values in HSE06-D3(BJ), rev-vdW-DF2 and RPBE are such single points on r²SCAN+rVV10's structures, and not those methods' own minima or saddles. RPBE has no dispersion term, so can put a state that dispersion binds, as it does a large adsorbed molecule, far too high.", "search": "Paths were searched with the potential PET-MAD (PET-MAD-S 1.6, learned from r²SCAN without spin), with D3(BJ) added. From 1 choice of reacting atoms it relaxed 95 poses with the bonds half made, tried to climb from 1 of them to saddles, and drove the bonds from 10 other starts, and found 11 paths, repeats included. One of the lowest paths was then tried in DFT. Each saddle has a negative curvature in DFT, and was followed down on both sides. A lower path, or another reaction altogether, may exist.", "clusters": "A value “on a cluster” is the slab's in HSE06-D3(BJ), plus the named method's less HSE06-D3(BJ)'s on H18Ge7Sn, which is cut from each structure around the reacting atoms, with H on its 12 cut bonds. A gas is its own cluster. Those runs are our DFT code's, all-electron and scalar-relativistic, with the functionals in x2c-TZVPPall with added diffuse functions, and with no counterpoise correction. Whatever the cluster leaves out, such as most of a molecule's binding by dispersion, stays the hybrid's. As a test of the cut, the change from r²SCAN+rVV10 to HSE06-D3(BJ) in the barrier differs by 0.07 eV between cluster and slab, or 5% of that value.", "zero_point_terms": "They are harmonic, from the vibrations of 14 atoms at and around the reacting bonds, with all the others held. Each is for r²SCAN+rVV10's own states, and needn't suit a method whose value is between others."}, "known_errors": ["This sort of step missed our check against measurements. Against 6 measured barriers to the desorption of H₂ from Si, Ge and diamond, and of HCl and HBr from Ge, with zero-point terms added and the lowest of our mechanisms for each, r²SCAN+rVV10 was off by 0.33 eV on average (15% of their mean size), and too high in 4. On the same structures the error was 0.34 eV (15%) in HSE06-D3(BJ), 0.43 eV (19%) in rev-vdW-DF2, 0.49 eV (21%) in RPBE. Of 8 differences over 0.3 eV between those cases, r²SCAN+rVV10 had the right sign in 8, and was off by 0.63 eV (39%) on average. Most of the references rest on desorption peaks with an assumed prefactor, and are uncertain by about 15%. The largest misses, on diamond, are each for one mechanism. ", "In 94 random steps of this kind, a second search with two to four times the tries found a path more than 0.1 eV lower, or one with no barrier, in 6, where barriers averaged 1.0 eV. Six slower ones hadn't ended, and neither search can find a mechanism that wasn't among its routes.", "On our structures, mostly of non-metals, VASP's single points repeated 133 of r²SCAN+rVV10's barriers to 0.008 eV on average (1% of their mean size), and 159 reaction energies to 0.012 eV (1%). A finer k-mesh moved such values by under 0.01 eV on average (under 1%), and by 0.17 eV at most.", "Energies are electronic ones, extrapolated to no smearing, with no zero-point, thermal or entropy terms and no spin–orbit coupling. They hold for this slab and coverage, and the slab's size wasn't varied for this case."], "reacting_bonds": {"site_and_mechanism": "the two groups join and leave", "bonds_to_form": ["H83–H84"], "bonds_to_break": ["Ge8–H83", "Sn10–H84"]}, "outcome": "One saddle was found on the path.", "values": [{"quantity": "barrier", "definition": "The energy of the saddle less that of the surface before the step.", "eV": {"r²SCAN+rVV10": 1.37, "HSE06-D3(BJ)": 1.39, "rev-vdW-DF2": 0.93, "RPBE": 0.97, "ωB97M-V on a cluster": 1.73}, "agreement": "The slab's 3 methods with dispersion span 0.46 eV, or 34% of r²SCAN+rVV10's value.", "zero_point_term_to_add_eV": {"r²SCAN+rVV10": -0.06}}, {"quantity": "reverse barrier", "definition": "The energy of the saddle less that of the path's end.", "eV": {"r²SCAN+rVV10": 0.08, "HSE06-D3(BJ)": 0.04, "rev-vdW-DF2": 0.11, "RPBE": 0.2, "ωB97M-V on a cluster": 0.04}, "agreement": "The slab's 3 methods with dispersion span 0.07 eV.", "zero_point_term_to_add_eV": {"r²SCAN+rVV10": 0.01}}, {"quantity": "largest rise", "definition": "Each method's own largest rise from one state to a later one, between the reactants and the products, among the states that it calculated. In r²SCAN+rVV10 it's from the surface before the step to the saddle.", "eV": {"r²SCAN+rVV10": 1.37, "HSE06-D3(BJ)": 1.44, "rev-vdW-DF2": 0.93, "RPBE": 0.97, "ωB97M-V on a cluster": 1.83}, "agreement": "The slab's 3 methods with dispersion span 0.51 eV, or 37% of r²SCAN+rVV10's value.", "zero_point_term_to_add_eV": {"r²SCAN+rVV10": -0.06}}, {"quantity": "reaction energy", "definition": "The energy of the products apart less that of the surface before the step. It's negative where the step releases energy. The surface after is the lowest of 3 relaxed forms.", "eV": {"r²SCAN+rVV10": 1.33, "HSE06-D3(BJ)": 1.44, "rev-vdW-DF2": 0.85, "RPBE": 0.75, "ωB97M-V on a cluster": 1.83}, "agreement": "The slab's 3 methods with dispersion agree on the sign, and span 0.59 eV, or 44% of r²SCAN+rVV10's value. RPBE, without dispersion, has the same sign as r²SCAN+rVV10.", "zero_point_term_to_add_eV": {"r²SCAN+rVV10": -0.12}}, {"quantity": "reaction energy before anything leaves", "definition": "The energy of the path's end less that of the surface before the step.", "eV": {"r²SCAN+rVV10": 1.29, "HSE06-D3(BJ)": 1.36, "rev-vdW-DF2": 0.81, "RPBE": 0.78, "ωB97M-V on a cluster": 1.69}, "agreement": "The slab's 3 methods with dispersion agree on the sign, and span 0.55 eV, or 43% of r²SCAN+rVV10's value. RPBE, without dispersion, has the same sign as r²SCAN+rVV10.", "zero_point_term_to_add_eV": {"r²SCAN+rVV10": -0.07}}, {"quantity": "desorption energy of what leaves", "definition": "The energy of the products apart less that of the path's end. It includes the surface's relaxation afterwards, and no barrier to it was searched for.", "eV": {"r²SCAN+rVV10": 0.04, "HSE06-D3(BJ)": 0.08, "rev-vdW-DF2": 0.04, "RPBE": -0.03, "ωB97M-V on a cluster": 0.14}, "agreement": "The slab's 3 methods with dispersion agree on the sign, and span 0.04 eV.", "zero_point_term_to_add_eV": {"r²SCAN+rVV10": -0.05}}], "rate_constants": {"about": "log₁₀ of rates in s⁻¹ over one saddle at one site, by harmonic transition-state theory. Each takes its method's energies, and r²SCAN+rVV10's quantum vibrations of the atoms that the zero-point terms cover, with those under 50 cm⁻¹ raised to that. The spread is that of the methods with dispersion. It isn't the whole error, since tunnelling, other paths, anharmonic motion and the other atoms' entropy are left out. None is given where a barrier is too low for the theory, or from a molecule that the method binds by under 3kT. They haven't been checked against measurements, and aren't rates of growth or etching.", "tables": [{"of": "From the surface before the step over the saddle.", "rates": [{"celsius": 300, "log10_per_second": {"r²SCAN+rVV10": 2.3, "HSE06-D3(BJ)": 2.0, "rev-vdW-DF2": 6.1, "RPBE": 5.7, "ωB97M-V on a cluster": -0.9}, "spread_in_decades": 7.0}, {"celsius": 400, "log10_per_second": {"r²SCAN+rVV10": 4.1, "HSE06-D3(BJ)": 3.9, "rev-vdW-DF2": 7.4, "RPBE": 7.1, "ωB97M-V on a cluster": 1.4}, "spread_in_decades": 6.0}, {"celsius": 500, "log10_per_second": {"r²SCAN+rVV10": 5.5, "HSE06-D3(BJ)": 5.3, "rev-vdW-DF2": 8.3, "RPBE": 8.0, "ωB97M-V on a cluster": 3.1}, "spread_in_decades": 5.2}]}]}, "states": {"about": "All of these are r²SCAN+rVV10's, unless a key names another method. An atom's number is its place in the cell, and a bonded neighbour is any atom within about 1.3 times the sum of the covalent radii, which at a saddle can be a mere contact. Energies count from the surface before the step, with any arriving gas far away. An imaginary wavenumber is from DFT's curvature along a direction that the optimiser's model gave, so its size is a lower limit. Stiff vibrations are the harmonic ones above 1300 cm⁻¹, of the atoms around the reacting bonds alone. Bader's charges are left out where their basins were doubtful, and on a slab with covalent bonds between like atoms, where their signs can mislead. Löwdin's are on another scale, and are too positive by the electrons that their orbitals miss, as their mean shows. A slab's gap and edges are those of the whole thin slab at its k-points, surface states and underside included, so they aren't the material's own. Those points omit Γ, so they can overstate even the slab's gap, and serve only to compare states. Where a molecule has no bound empty level, its LUMO is a state of its box. The dipole is the whole cell's, and is positive where its positive end is on top.", "in_order": [{"state": "the surface before the step", "is": "a minimum", "energy_eV": 0.0, "lengths_Å": {"H83–H84": 3.11, "Ge8–H83": 1.54, "Sn10–H84": 1.72}, "stiff_vibrations_per_cm": [1847, 2036, 2040, 2041, 2045, 2051], "bonded_neighbours_Å": {"Ge8": "H83 1.54, Ge5 2.43, Ge4 2.43, Ge20 2.43", "Sn10": "H84 1.72, Ge2 2.59, Ge1 2.59, Ge22 2.62", "H83": "Ge8 1.54", "H84": "Sn10 1.72"}, "loewdin_charges_e": {"Ge8": 0.09, "Sn10": 0.34, "H83": -0.02, "H84": -0.08, "mean of all atoms": 0.03}, "gap_eV": {"r²SCAN+rVV10": 2.12, "HSE06-D3(BJ)": 2.47}, "band_edges_from_the_vacuum_eV": {"r²SCAN+rVV10": {"highest_filled": -4.96, "lowest_empty": -2.84}, "HSE06-D3(BJ)": {"highest_filled": -5.12, "lowest_empty": -2.65}}, "dipole_e_Å": 0.01}, {"state": "the path's start", "is": "a minimum", "energy_eV": 0.0, "lengths_Å": {"H83–H84": 3.11, "Ge8–H83": 1.54, "Sn10–H84": 1.72}}, {"state": "the saddle", "is": "a saddle", "energy_eV": 1.37, "lengths_Å": {"H83–H84": 0.77, "Ge8–H83": 2.3, "Sn10–H84": 2.75}, "angles_deg": {"Ge8–H83–H84": 119, "Sn10–H84–H83": 165}, "imaginary_wavenumber_per_cm": 170, "stiff_vibrations_per_cm": [2003, 2006, 2053, 2059, 3824], "bonded_neighbours_Å": {"Ge8": "Ge4 2.41, Ge5 2.41, Ge20 2.41", "Sn10": "Ge2 2.65, Ge1 2.66, Ge22 2.71", "H83": "H84 0.77", "H84": "H83 0.77"}, "loewdin_charges_e": {"Ge8": 0.21, "Sn10": 0.05, "H83": 0.01, "H84": 0.06, "mean of all atoms": 0.03}, "gap_eV": {"r²SCAN+rVV10": 0.85, "HSE06-D3(BJ)": 1.15}, "dipole_e_Å": -0.03}, {"state": "the path's end", "is": "a minimum", "energy_eV": 1.29, "lengths_Å": {"H83–H84": 0.74, "Ge8–H83": 3.34, "Sn10–H84": 4.05}, "stiff_vibrations_per_cm": [2002, 2005, 2054, 2058, 4372], "bonded_neighbours_Å": {"Ge8": "Ge20 2.41, Ge4 2.41, Ge5 2.41", "Sn10": "Ge2 2.66, Ge1 2.67, Ge22 2.69", "H83": "H84 0.74", "H84": "H83 0.74"}, "loewdin_charges_e": {"Ge8": 0.19, "Sn10": 0.06, "H83": 0.04, "H84": 0.04, "mean of all atoms": 0.03}, "gap_eV": {"r²SCAN+rVV10": 0.64, "HSE06-D3(BJ)": 0.92}, "dipole_e_Å": -0.07}, {"state": "the surface after the step", "is": "a minimum", "stiff_vibrations_per_cm": [2004, 2007, 2055, 2059], "bonded_neighbours_Å": {"Ge8": "Ge20 2.40, Ge4 2.41, Ge5 2.41", "Sn10": "Ge2 2.66, Ge1 2.67, Ge22 2.69"}, "loewdin_charges_e": {"Ge8": 0.17, "Sn10": 0.06, "mean of all atoms": 0.03}, "gap_eV": {"r²SCAN+rVV10": 0.58, "HSE06-D3(BJ)": 0.85}, "band_edges_from_the_vacuum_eV": {"r²SCAN+rVV10": {"highest_filled": -4.98, "lowest_empty": -4.4}, "HSE06-D3(BJ)": {"highest_filled": -5.1, "lowest_empty": -4.25}}, "dipole_e_Å": -0.1}, {"state": "the leaving gas", "is": "a molecule of H₂", "lengths_Å": {"H83–H84": 0.74}, "stiff_vibrations_per_cm": [4431], "bonded_neighbours_Å": {"H83": "H84 0.74", "H84": "H83 0.74"}, "loewdin_charges_e": {"H83": 0.04, "H84": 0.04, "mean of all atoms": 0.04}, "homo_lumo_gap_eV": {"r²SCAN+rVV10": 10.91, "HSE06-D3(BJ)": 11.48}}]}, "structures": {"about": "Positions in Å of the reacting groups and the atoms that hold them, with the vacuum along +z. The slab is periodic in its plane, so two bonded atoms may be printed a cell apart. The minima and saddles are r²SCAN+rVV10's.", "the path's start": "Ge1 -0.12 11.39 15.25; Ge2 4.11 11.39 15.25; Ge4 2.00 4.26 15.20; Ge5 6.01 4.26 15.19; Ge8 4.01 5.64 15.19; Sn10 2.00 9.91 15.40; Ge20 4.01 7.06 13.21; Ge22 2.00 8.45 13.22; H83 4.01 6.55 16.44; H84 2.01 8.90 16.79", "the saddle": "Ge1 0.01 11.31 15.28; Ge2 3.97 11.32 15.28; Ge4 1.94 4.21 15.17; Ge5 6.06 4.23 15.18; Ge8 4.00 5.44 14.86; Sn10 2.00 9.64 15.87; Ge20 3.96 7.14 13.15; Ge22 1.97 8.58 13.38; H83 3.81 6.77 16.72; H84 3.37 7.41 16.69", "the path's end": "Ge1 0.04 11.29 15.29; Ge2 3.96 11.29 15.28; Ge4 1.95 4.23 15.18; Ge5 6.04 4.24 15.18; Ge8 3.99 5.47 14.87; Sn10 2.01 9.57 15.85; Ge20 3.96 7.15 13.16; Ge22 1.97 8.57 13.34; H83 4.70 6.29 18.04; H84 4.26 6.85 17.84"}, "run_times": ["relaxations with the learned potential PET-MAD and D3(BJ) (84 atoms): 15 s on 8 vCPUs (Intel Xeon).", "search for the step's paths with the learned potential PET-MAD and D3(BJ) (84 atoms): 691 s on 16 vCPUs (Intel Xeon).", "r²SCAN+rVV10 relaxation in our DFT code, with the learned potential PET-MAD choosing the steps, 6 runs (82 to 84 atoms): 51 to 252 s each on 16 vCPUs (AMD EPYC).", "r²SCAN+rVV10 single point in our DFT code, with a search for lower electronic states, 9 runs (82 to 84 atoms): 100 to 406 s each on 16 vCPUs (AMD EPYC, Intel Xeon).", "r²SCAN+rVV10 search for saddles and their ends in our DFT code, with the learned potential PET-MAD choosing the steps (84 atoms): 1,180 s on 16 vCPUs (AMD EPYC).", "r²SCAN+rVV10 relaxation of a molecule in our DFT code, with the learned potential PET-MAD choosing the steps (2 atoms): 14 s on 8 vCPUs (AMD EPYC).", "r²SCAN+rVV10 single point of a molecule in our DFT code, with a search for lower electronic states (2 atoms): 13 s on 8 vCPUs (AMD EPYC).", "rev-vdW-DF2 single point of a molecule in our DFT code, with a search for lower electronic states (2 atoms): 10 s on 8 vCPUs (AMD EPYC).", "RPBE single point of a molecule in our DFT code, with a search for lower electronic states (2 atoms): 5 s on 8 vCPUs (AMD EPYC).", "HSE06-D3(BJ) single point of a molecule in our DFT code, with a search for lower electronic states (2 atoms): 9 s on 8 vCPUs (AMD EPYC).", "rev-vdW-DF2 single point in our DFT code, with a search for lower electronic states (84 atoms): 69 s on 16 vCPUs (AMD EPYC).", "RPBE single point in our DFT code, with a search for lower electronic states (84 atoms): 62 s on 16 vCPUs (AMD EPYC).", "HSE06-D3(BJ) single point in our DFT code, with a search for lower electronic states (84 atoms): 22 s on one H200.", "rev-vdW-DF2 single points on 3 structures in our DFT code, with a search for lower electronic states (84 atoms): 257 s on 16 vCPUs (AMD EPYC).", "RPBE single points on 3 structures in our DFT code, with a search for lower electronic states (84 atoms): 314 s on 16 vCPUs (AMD EPYC).", "HSE06-D3(BJ) single points on 3 structures in our DFT code, with a search for lower electronic states (84 atoms): 71 s on one H200.", "r²SCAN+rVV10 force constants by finite differences in our DFT code, 4 runs (82 to 84 atoms): 735 to 908 s each on 16 vCPUs (AMD EPYC).", "r²SCAN+rVV10 force constants by finite differences in our DFT code (2 atoms): 19 s on 8 vCPUs (AMD EPYC).", "single points of a molecule or a capped cluster in HSE06-D3(BJ), ωB97M-V, r²SCAN+rVV10, in a triple-zeta basis, in our DFT code, 5 runs (2 to 26 atoms): 4 to 27 s each on 8 vCPUs (AMD EPYC)."]}